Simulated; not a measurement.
{"formula": "Ni5PdTe8", "space_group": "F-43m", "property": "electric field gradients and quadrupole couplings", "method": {"name": "r²SCAN", "program": "our DFT code", "known_error": "In our tests on 74 crystals, none a known magnet or with a U, 83 quadrupole couplings lay typically 10% from the measured ones, but small ones can be far off, and in four salts with nearly degenerate d orbitals Fe's Mössbauer splittings were mostly 1.6 to 3 times too large."}, "notes": ["The gradients are for atoms at rest. Vzz is the tensor's principal value of largest size. A coupling is the size of eQVzz/h, for the isotope's tabulated quadrupole moment Q (Stone, IAEA, INDC(NDS)-0833, 2021). A site's number counts its element's sites in the structure's order.", "Spin–orbit coupling is left out, which can move the gradients at and beside Te. In our tests it moved some heavy elements' by next to nothing, and Bi's in Bi₂Se₃ by over half.", "The gradients are those of the magnetic state, whose order, uneven filling of the orbitals or slight distortion can give a site a gradient or an asymmetry that the structure's symmetry forbids. Where it makes a site's atoms differ, the largest is given. An NQR line leaves out the hyperfine field of that order, which would split it."], "caution": "Some of these results are doubtful; see the notes after them.", "values": {"sites": {"Ni1": {"Vzz_1e21_V_per_m2": 0.0}, "Ni2": {"Vzz_1e21_V_per_m2": -2.02, "asymmetry": 0.0, "Vzz_axis": "along ⟨111⟩", "isotope": "61Ni", "quadrupole_coupling_size_MHz": 7.93, "highest_NQR_line_MHz": 3.96}, "Pd": {"Vzz_1e21_V_per_m2": 0.0}, "Te1": {"Vzz_1e21_V_per_m2": 2.97, "asymmetry": 0.0}, "Te2": {"Vzz_1e21_V_per_m2": -1.22, "asymmetry": 0.0}}}, "structure": {"cell": {"a": 10.774}, "sites": [["Ni", "4a", 0, 0, 0], ["Ni", "16e", 0.6254, 0.6254, 0.6254], ["Pd", "4c", 0.25, 0.25, 0.25], ["Te", "16e", 0.3881, 0.3881, 0.3881], ["Te", "16e", 0.8668, 0.8668, 0.8668]], "relaxed_in": "r²SCAN", "starting_structure": "a calculated one from the Alexandria database"}, "ground_state": {"method": "r²SCAN", "program": "our DFT code", "energy_above_hull_meV_per_atom": 4, "magnetic_order": "ferromagnetic", "kind_of_order_is_decided_in_this_method": false}, "notes_on_the_results": {"notes": ["By Löwdin's projections, Ni2's d orbitals hold 8.83 electrons, and dxy + dx²−y² − (dxz + dyz)/2 − dz² is −0.03, with z along the axis of Vzz. These counts move charge from anions to cations, so they compare only between sites with like neighbours, and to about 0.03 electron. A positive imbalance makes Vzz more positive, but uneven p orbitals, which aren't counted, often outweigh it.", "The gradient at Ni2 is less sure than the known error says. In our repeats of gradients over 0.3 × 10²¹ V/m² that passed our other checks, our DFT code's and VASP's sizes differed by over a quarter at 17 of 48 sites of Ni and 12 of 44 of Ir, against 4% of all others.", "At Te1 and Te2, a coarser mesh of k-points may change the gradient by up to a quarter, or by 0.04 × 10²¹ V/m² where it is small.", "The remaining notes are on the crystal's structure and ground state.", "The magnetic order is undecided, since the lowest states are too close to rank with confidence. DFT often gives a metal weak moments that the real one lacks, so this one's may not be real."]}, "run_times": {"this_property": ["Our DFT code, r²SCAN single point with electric field gradients, 2 runs (14 atoms, spin-polarised): 30 s (7×7×7 k-mesh) and 1.8 min (9×9×9 k-mesh) on 16 vCPUs (AMD EPYC).", "Our DFT code, r²SCAN single point (14 atoms, 7×7×7 k-mesh, spin-polarised): 51 s on 16 vCPUs (AMD EPYC).", "Together these used 51 vCPU-minutes."]}}